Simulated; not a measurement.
{"formula": "Ag", "space_group": "Fm-3m", "property": "orbital make-up of the electronic states", "method": {"name": "r²SCAN, with Löwdin's projections of the states", "program": "our DFT code", "known_error": "In our tests on 61 crystals, our DFT code and VASP agreed within 0.05 eV on a centre and 1 point on a share nine times in ten, but another choice of orbitals often changes a share by 10 to 60% of itself, and typically moves a centre by 0.1 eV, or by 0.3 for an early metal's d and 0.7 for a metal's p."}, "notes": ["Our DFT code projects the states on free atoms' orbitals, made orthogonal by Löwdin's method, and our own script averages over energy, so counts and shares are approximate.", "A shell's centre is the mean energy of the middle 80% of its filled states, over all its element's atoms, and its marks are the means around their 10% and 90% points. Its count includes its share of the bonds, so a formally empty shell has one too.", "Energies are from the Fermi level, and states are counted down to −12 eV. A shell may have gaps between its marks, so its centre is a mean and needn't be a level. Weight in a distant band can pull a mark far out, and the centre too.", "Densities of states are of both spins, and are converged to about 5%, except beside narrow peaks and in dips. Those at the Fermi level are averaged over about 0.1 eV, so beside a steep edge they take in its tail."], "caution": "Some of these results are doubtful; see the notes after them.", "values": {"filled_shells": {"Ag 4d": {"electrons_per_atom": 9.9, "centre_eV": -4.76, "lower_mark_eV": -6.2, "upper_mark_eV": -3.4}}, "states_at_the_fermi_level_per_eV_per_atom": 0.26, "mean_states_per_eV_per_atom_in_ranges_from_the_fermi_level": {"−1.5 to 0 eV": 0.23, "−0.3 to 0 eV": 0.26, "0 to 0.3 eV": 0.26, "0 to 1.5 eV": 0.25}, "shares_at_the_fermi_level_percent": {"Ag 4d": 14, "the rest": 86}, "states_at_the_fermi_level_per_eV_per_atom_of_its_element": {"Ag 4d": 0.037}}, "structure": {"cell": {"a": 4.105}, "sites": [["Ag", "4a", 0, 0, 0]], "relaxed_in": "r²SCAN", "starting_structure": "a calculated one from the Open Quantum Materials Database"}, "ground_state": {"method": "r²SCAN", "program": "our DFT code", "energy_above_hull_meV_per_atom": 0, "magnetic_order": "none"}, "notes_on_the_results": {"notes": ["Within 1.5 eV of the Fermi level the density of states, per eV and atom and averaged over about 0.1 eV, is highest (0.26) at −0.15 eV. Within 1.5 eV of the Fermi level it is lowest (0.21) at the lower end of that range.", "The rest of the states lies in shells that aren't named, such as most elements' outer s, or in no orbital, as between the atoms. At the Fermi level it is so large that the named shells are a poor description. Most metals' empty p shells aren't projected on, so their neighbours' counts and shares take in part of that weight.", "The remaining notes are on the crystal's structure and ground state.", "The crystal's relaxation began in space group I4/mmm with 1 atom in the primitive cell, and ended within 0.03 Å of the higher symmetry of space group Fm-3m."]}, "run_times": {"this_property": ["Our DFT code, r²SCAN single point with density of states (1 atom, 17×17×17 k-mesh, 32×32×32 k-mesh for the density of states): 9 s on 4 vCPUs (AMD EPYC)."]}}